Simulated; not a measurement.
{"formula": "La5InSn3", "space_group": "P6_3/mcm", "property": "magnetic ground state among collinear orders", "method": {"name": "r²SCAN", "program": "dft", "known_error": "On metals with no moment on V to Ni or in an f shell in our tests, it told rightly whether a magnet has a net moment or is an antiferromagnet in 4 of 7, gave moments to 7 of 18 that have no magnetic order, and made weak magnets' moments several times too large. Its competing phases and elements may have used any of our builds. Put on one zero, their energies agreed within 0.13 meV per atom in nine of ten, but about one magnetic run in fifty ended in another state."}, "notes": ["The moments are spins alone, and a site's is that within a sphere whose radius is about 0.4 of its atom's shortest bond.", "A label such as La1 counts that element's sites, in the structure's order.", "The values with spin–orbit coupling rest on a further run, with no atom moved and the spins started along c. All the others leave it out.", "The polarisation is averaged over about 0.1 eV.", "r²SCAN can give a metal moments that are too large, or that the real one lacks, and can choose the wrong order."], "caution": "Some of these results are doubtful; see the notes after them.", "values": {"magnetic_order": "ferromagnetic", "kind_of_order_is_decided_in_this_method": true, "net_moment_μB_per_formula_unit": 2.88, "magnetisation_T": 0.12, "site_moments_μB": {"La1": 0.45, "La2": 0.16, "In": 0.13, "Sn": -0.05}, "spin_polarisation_at_fermi_level_percent": 46, "with_spin_orbit": {"sizes_of_spin_moments_μB": {"La": {"from": 0.14, "to": 0.44}}, "net_spin_moment_μB_per_formula_unit": 2.65}, "without_it_on_the_same_k_points": {"sizes_of_spin_moments_μB": {"La": {"from": 0.15, "to": 0.44}}, "net_spin_moment_μB_per_formula_unit": 2.67}, "list_of_orders": [{"order": "parallel spins", "energy_meV_per_magnetic_atom": 0}, {"order": "spins opposed in none of the La1–La1 pairs at 3.45 Å and 1/3 at 5.69 Å (0.4 μB on only 2/5 of the La)", "energy_meV_per_magnetic_atom": 20}, {"order": "spins opposed in none of the La1–La1 pairs at 3.45 Å and 2/3 at 5.69 Å (0.4 μB on only 2/5 of the La)", "energy_meV_per_magnetic_atom": 31}, {"order": "spins opposed in half of the La1–La1 pairs at 3.45 Å and none at 5.69 Å (0.3 μB on only 2/5 of the La)", "energy_meV_per_magnetic_atom": 37}]}, "structure": {"cell": {"a": 9.848, "c": 6.896}, "sites": [["La", "4d", "1/3", "2/3", 0], ["La", "6g", 0.2834, 0, 0.25], ["In", "2b", 0, 0, 0], ["Sn", "6g", 0.6287, 0, 0.25]], "relaxed_in": "r²SCAN", "starting_structure": "a calculated one from the Alexandria database"}, "ground_state": {"method": "r²SCAN", "program": "dft", "energy_above_hull_meV_per_atom": 77}, "notes_on_the_results": {"notes": ["By their coarse meshes of k-points, the list's energies can be several meV off.", "This is the lowest state found from 13 collinear starts. The list's distances and energies, per magnetic atom, are from rougher runs with fewer k-points, on the structure relaxed from parallel spins. With the two compared states relaxed and with the full k-points, the best other state lies 25 meV per magnetic atom higher. The list leaves out further states, from +39 up. The atoms that count as magnetic here are 2/5 of the La."]}}